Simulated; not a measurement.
{"formula": "SrRh3Cu2", "space_group": "P6/mmm", "property": "magnetic ground state among collinear orders", "method": {"name": "r²SCAN", "program": "dft", "known_error": "On metals with no moment on V to Ni or in an f shell in our tests, it told rightly whether a magnet has a net moment or is an antiferromagnet in 4 of 7, gave moments to 7 of 18 that have no magnetic order, and made weak magnets' moments several times too large. Its competing phases and elements may have used any of our builds. Put on one zero, their energies agreed within 0.13 meV per atom in nine of ten, but about one magnetic run in fifty ended in another state."}, "notes": ["The moments are spins alone, and a site's is that within a sphere whose radius is about 0.4 of its atom's shortest bond.", "r²SCAN can give a metal moments that are too large, or that the real one lacks, and can choose the wrong order."], "caution": "Some of these results are doubtful; see the notes after them.", "structure": {"cell": {"a": 5.31, "c": 4.093}, "sites": [["Sr", "1a", 0, 0, 0], ["Rh", "3g", 0.5, 0, 0.5], ["Cu", "2c", "1/3", "2/3", 0]], "relaxed_in": "r²SCAN", "starting_structure": "a calculated one from the Alexandria database"}, "values": {"magnetic_order": "antiferromagnetic", "kind_of_order_is_decided_in_this_method": true, "net_moment_μB_per_formula_unit": 0.0, "site_moments_μB": {"Rh": [0.49, -0.49]}, "list_of_orders": [{"order": "the ground state's order (spins opposed in all of the Rh–Rh pairs at 4.11 Å)", "energy_meV_per_magnetic_atom": -17.9}, {"order": "parallel spins", "energy_meV_per_magnetic_atom": 0}, {"order": "no moments", "energy_meV_per_magnetic_atom": 9.3}]}, "ground_state": {"method": "r²SCAN", "program": "dft", "energy_above_hull_meV_per_atom": 31}, "notes_on_the_results": {"notes": ["By their coarse meshes of k-points, the list's energies can be several meV off.", "Spins are parallel out to 2.65 Å, and opposed in all of the Rh–Rh pairs at 4.09 Å and in none at 4.60 Å. The spins form alternating (001) layers, 4.1 Å apart.", "This is the lowest state found from nine collinear starts. The list's distances and energies, per Rh, are from rougher runs with fewer k-points, on the structure relaxed from parallel spins. With the two compared states relaxed and with the full k-points, this state lies 19.8 meV per Rh below parallel spins.", "The ground state leaves out spin–orbit coupling, which is strong on Rh, and can change or remove the moments, and with them the order and any gap."]}}